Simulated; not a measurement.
{"formula": "CdZn4S5", "space_group": "P3m1", "property": "point defect", "of": {"defect": "F on S's site", "site": ["S", "1b", "1/3", "2/3", 0.1754]}, "method": {"name": "r²SCAN supercell at one k-point, searched from several starting structures in PBEsol, corrected for its size, and set against HSE06's band edges", "program": "VASP 6.6.1, with our DFT code for the band edges and the permittivity, and pydefect 0.10.1 for the correction"}, "notes": ["The remaining notes are on the crystal's structure and ground state.", "The gap in r²SCAN is typically 20 to 30% too narrow, by our tests."], "caution": "Some of these results are doubtful; see the notes after them.", "structure": {"cell": {"a": 3.864, "c": 31.972}, "sites": [["Cd", "1a", 0, 0, 0], ["Cd", "1a", 0, 0, 0.2094], ["Zn", "1a", 0, 0, 0.4092], ["Zn", "1a", 0, 0, 0.6029], ["Zn", "1a", 0, 0, 0.7966], ["Zn", "1b", "1/3", "2/3", 0.1027], ["Zn", "1b", "1/3", "2/3", 0.3123], ["Zn", "1b", "1/3", "2/3", 0.506], ["Zn", "1b", "1/3", "2/3", 0.6998], ["Zn", "1b", "1/3", "2/3", 0.8932], ["S", "1a", 0, 0, 0.0791], ["S", "1a", 0, 0, 0.2885], ["S", "1a", 0, 0, 0.4822], ["S", "1a", 0, 0, 0.676], ["S", "1a", 0, 0, 0.8697], ["S", "1b", "1/3", "2/3", 0.1754], ["S", "1b", "1/3", "2/3", 0.3854], ["S", "1b", "1/3", "2/3", 0.5791], ["S", "1b", "1/3", "2/3", 0.7728], ["S", "1b", "1/3", "2/3", 0.9659]], "relaxed_in": "r²SCAN", "starting_structure": "a calculated one from the Materials Project"}, "values": {"host_band_gap_eV": 2.56, "stable_charges": null, "transition_levels": [{"charges": "+1/0", "above_valence_band_eV": null, "below_conduction_band_eV": null}, {"charges": "0/-1", "above_valence_band_eV": null, "below_conduction_band_eV": null}], "formation_energy_with_fermi_level_at_valence_band_top_eV": {"+1": -0.79, "0": null, "-1": 1.93}, "formation_energy_with_fermi_level_in_mid_gap_eV": null, "growth_for_these_energies": {"favours_the_defect": "most", "chemical_potentials_from_elements_at_0_K_eV": {"F": -3.74, "S": -1.62}, "in_equilibrium_with": ["the phases into which the crystal would decompose, in its place", "elemental Cd", "solid CdS from the Materials Project", "solid CdF₂ from the Materials Project"]}}, "ground_state": {"method": "r²SCAN", "program": "our DFT code", "energy_above_hull_meV_per_atom": 23, "magnetic_order": "none"}, "notes_on_the_results": {"notes": ["Charges from +1 to −1 were calculated, in a supercell of 180 atoms whose images lie 11.6 Å apart. There, at one mean-value k-point, away from Γ, VASP relaxed 13 defect structures with PBEsol, and then, with r²SCAN, the best at each charge that the defect held. A relaxation stops, often at its first step in the second functional, once it is predicted to gain under 4 meV more in the first or 8 meV in the second, and that gain is counted. One that runs out of steps may have up to 50 meV left. The size correction (after Kumagai and Oba) uses a static permittivity of 8.5 to 8.8 by axis. Of three sites it is on the one that is lowest at a charge of +1, by 0.54 and 0.65 eV in PBEsol. Its other charges were started only there, and on another site its levels may differ. Of the ten sites that S has, only three were calculated.", "Aligned by the mean electrostatic potential, HSE06's valence-band top lies 0.41 eV below r²SCAN's, and its conduction-band bottom 0.20 eV above r²SCAN's, whose gap is 1.96 eV with the supercell's settings. Unless it is said below, a deep level stays put while those edges move, so its depth changes by that edge's shift.", "The level (0/−1) isn't settled: at a charge of 0, the search for a trapped hole found only one that has at most a quarter of its orbital on any one atom, and whose depth this method can't give. Whatever that state's energy, the charges +1 and −1 cross 1.36 eV above the valence-band top and 1.20 eV below the conduction-band bottom, so the acceptor level is at least that deep. The charge of +1 may not be stable at all, since the state at a charge of 0 may lie lower.", "At a charge of +1, it has 1 Zn at 2.36 Å and 3 Cd at 2.41 to 2.44 Å, where S had 1 Zn at 2.32 Å and 3 Cd at 2.48 Å. At a charge of −1, it has 1 Zn at 1.90 Å and 3 Cd at 2.54 Å, where S had 1 Zn at 2.32 Å and 3 Cd at 2.48 Å, and lies 0.9 Å off the site.", "These energies put the crystal 23 meV per atom above its competing phases of other formulas, which is within the functional's error, so it is taken as level with them, which narrows the chemical potentials' range or fixes them.", "These further numbers aren't settled. A state at a charge of 0 isn't counted, since a carrier might trap itself more deeply. If it is counted, then by r²SCAN's own states, at +1, 0 and −1, the metastable (0/−1) lies 1.23 eV above the valence-band top. At a charge of 0 the search for a trapped hole found one that is bound by 1.19 eV, but only 15% of it lies on its leading atom. The distortion that traps the hole costs 0.55 eV, so that its light would peak at 0.83 eV.", "There is only a bound on the energy at a charge of 0, so the levels on either side aren't settled, and nor is the energy in mid-gap.", "These numbers aren't settled, and are only for information. The charges that came out stable are +1 and −1. With the Fermi level at the valence-band top, the formation energy came out at 1.70 eV or less at a charge of 0. A bound isn't a run's energy, but that of the next charge with a weakly bound carrier added. Counted from the valence-band top, the runs put the level (+1/−1) at 1.36 eV. In mid-gap the formation energy came out at 0.49 eV.", "F₂ is taken as no richer than at 1000 K and 1 bar, and all else is at 0 K. With the Fermi level less than 0.79 eV above the valence-band top, or less than 0.64 eV below the conduction-band bottom, its energy is below zero, so it would form until it had pushed the Fermi level back.", "Only the nearest neighbours are listed, so longer bonds may be left out. HSE06 often makes so wide a gap too narrow, by a few tenths of an eV or, in the widest, by over 2 eV, so levels may lie further from one edge or both than is given, and one just inside the true gap may be missed. The edges' error also passes into the formation energies of charged states, and of those with a shallow or localised carrier."], "on_the_method": {"known_error": "Twenty donors' levels were 0.15 eV from measured ones on average, but the seven deeper than 0.1 eV were 0.4 off and the worst 1.4; formation energies were 0.5 eV off for Schottky and Frenkel pairs, nearly all in halides, and a like calculation of neutral oxygen vacancies was 0.8 eV off."}}, "run_times": {"this_property": ["Our DFT code, r²SCAN single point (20 atoms, 36 k-points): 11 s on 4 vCPUs (Intel Xeon 6975P-C).", "Our DFT code, HSE06 single point (20 atoms, 36 k-points): 73 s on 16 vCPUs (AMD EPYC).", "Our DFT code, r²SCAN single point with band energies (20 atoms, 64 k-points, bands at 4 k-points): 19 s on 4 vCPUs (AMD EPYC).", "Our DFT code, r²SCAN DFPT Γ-point phonons, permittivity and Born charges with their ground state (20 atoms, 49 k-points, further k-points of its own for the field's response): 2.2 min on 16 vCPUs (AMD EPYC).", "pydefect, finite-size charge corrections, 16 runs: 3 to 11 s each on 4 vCPUs, summing to 74 s.", "Its runs, timed or not, include those on the perfect crystal, and any on an element, but not those behind its hull of competing phases."]}}